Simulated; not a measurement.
{"formula": "HfNb3Mn8", "space_group": "Cm", "property": "magnetic moments under pressure", "method": {"name": "r²SCAN, from cells of slightly less and more volume with the shape and atoms relaxed, at 0 K", "program": "dft", "known_error": "In our tests of r²SCAN on three strongly magnetic metals, the net moment's fall with pressure was within 12% of the measured one in two of them, but three times too small in YFe₂, and in 29 crystals whose d ln m/d ln V was 1 or more, another meta-GGA found no magnetic order in half, and typically differed by a factor of two in the rest."}, "notes": ["r²SCAN can give V, Cr or Mn moments that are too large, or that the real metal lacks, and may then make it far too soft. In one test, on ten metals in which a third or more of the atoms were of those elements and had at least 1 μB, three bulk moduli were 24 to 43% below the measured ones, and the rest within 18%.", "The values leave out spin–orbit coupling.", "The remaining notes are on the crystal's structure and ground state.", "A non-collinear magnetic order, of which none was calculated, may be lower.", "r²SCAN can give a metal moments that are too large, or that the real one lacks, and can choose the wrong order.", "r²SCAN's large moments on Mn made several metals' volumes over 5% too large in our tests."], "caution": "The crystal's structure or ground state is in some doubt; see the notes after the results.", "structure": {"cell": {"a": 8.659, "b": 5.125, "c": 8.097, "beta": 90.17}, "sites": [["Hf", "2a", 0, 0, 0], ["Nb", "2a", 0.006, 0, 0.3686], ["Nb", "2a", 0.317, 0, 0.8581], ["Nb", "2a", 0.3196, 0, 0.503], ["Mn", "2a", 0.4869, 0, 0.1886], ["Mn", "2a", 0.6578, 0, 0.9329], ["Mn", "2a", 0.6624, 0, 0.4333], ["Mn", "2a", 0.832, 0, 0.6819], ["Mn", "4b", 0.071, 0.2477, 0.6812], ["Mn", "4b", 0.2496, 0.2472, 0.1827]], "relaxed_in": "r²SCAN", "starting_structure": "a calculated one from the Alexandria database"}, "values": {"log_moment_slope_with_log_volume": 1.72, "hydrostatic_bulk_modulus_GPa": 103}, "ground_state": {"method": "r²SCAN", "program": "dft", "energy_above_hull_meV_per_atom": 0, "magnetic_order": "antiferromagnetic"}, "notes_on_the_results": {"notes": ["With 2% less and more volume (steps of 0.02 in ln V), and the shape and atoms relaxed, in the same magnetic order, the pressure changes by +2.14 and −1.97 GPa, which is a bulk modulus of 103 GPa. Each 1% of volume changes a by 0.35%, b by 0.36% and c by 0.30%, and the angles too.", "The integral of the spin density's size, which is 2.25 μB per atom, changes by −3.51% when squeezed and by +3.38% when stretched, so d ln m/d ln V is 1.72.", "The remaining notes are on the crystal's structure and ground state.", "The crystal's relaxation began in space group P3m1 with 12 atoms in the primitive cell, and didn't keep that symmetry.", "Against the structure on which the magnetic orders were first compared, the lowest one's relaxation strains the crystal by up to 2.2% and shifts atoms by up to 0.14 Å."]}, "run_times": {"this_property": ["r²SCAN relaxation in a fixed cell, 7 runs (24 atoms, 240 k-points, spin-polarised): from 2.5 min (3 steps) to 4.6 min (4 steps) on 16 vCPUs, summing to 25 min."]}}